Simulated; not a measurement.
{"series": "RuOF4* → RuOF3* + F* on Ru(0001)", "what_changes": "the layer that covers the face", "about": "These values are gathered from the members' own records, and the series may have further members that aren't given here. A pair of members is compared in the methods that have both. The methods disagree on it if two put it in opposite orders, each by more than any stated margin, and it's otherwise too close to tell if one is within that margin. Signs are counted likewise. A percentage is null where the mean size is within the margin. Agreement between methods doesn't show that they're right.", "quantities": [{"quantity": "the top above the free molecule, in eV", "methods_and_checks": ["Plane-wave PAW DFT. rev-vdW-DF2 made the structures and vibrations, from starts that learned potentials proposed, and r²SCAN+rVV10, optB88-vdW and RPBE are single points on those structures. optB88-vdW is close kin to rev-vdW-DF2, so their agreement shows little. RPBE has no dispersion, so it binds large fragments too weakly, to the slab and to each other. A star marks what is adsorbed. Energies are electronic, with no zero-point energy unless they say so. PET-MAD ran with D3 dispersion. A covered cell keeps its whole layer, and no barrier to getting through that is counted. Against 15 barriers of small molecules on Ru, Rh, Ir and NiAl, derived from measurements (three are those of functionals that match molecular beams, one of them RPBE), the mean absolute error was 0.41 eV (46% of the mean size) in rev-vdW-DF2, 0.50 (55%) in r²SCAN+rVV10, 0.35 (39%) in optB88-vdW and 0.16 (18%) in RPBE. On average rev-vdW-DF2 put the 7 from the gas 0.56 eV (77%) too low, the 5 splittings on the surface 0.29 eV (31%) too low and the 3 recombinations 0.28 eV (22%) too high. In rev-vdW-DF2, 29 differences between them of over 0.2 eV (0.87 on average) were 58% off, and 86% had the right sign. So rev-vdW-DF2 missed our pass mark (0.2 eV and 25%, with differences under 50% off and 85% right in sign). RPBE met it. Trends between faces are barely tested. No measured case had a halogen, a precursor or a large ligand, or was on Mo or a silicide. That check is of clean faces. Among spectators only two values were checked, water's binding among O on Ru and CO's barrier to burning among O on Rh (with 0.44 of a layer, against the measured 0.5), and the mean absolute error was 0.18 eV (20% of the mean size) in rev-vdW-DF2, 0.33 (37%) in r²SCAN+rVV10, 0.18 (21%) in optB88-vdW and 0.27 (30%) in RPBE. These are too few for a pass."], "members": [{"member": "none", "rev-vdW-DF2": -4.36, "r²SCAN+rVV10": -5.1, "optB88-vdW": -4.45, "RPBE": -2.84}, {"member": "C2H5*, 5 in the cell, or 4.9 a nm²", "note": "On the lowest proposed path DFT found no saddle, and its start relaxed straight to the products. Its own record lists doubts. ", "rev-vdW-DF2": -4.36, "r²SCAN+rVV10": -5.02, "optB88-vdW": -4.6, "RPBE": -2.18}, {"member": "CH3*, 6 in the cell, or 5.9 a nm²", "note": "Its own record lists doubts.", "rev-vdW-DF2": -3.95, "r²SCAN+rVV10": -4.57, "optB88-vdW": -4.28, "RPBE": -1.91}, {"member": "CO*, 8 in the cell, or 7.9 a nm²", "rev-vdW-DF2": -3.61, "r²SCAN+rVV10": -4.24, "optB88-vdW": -3.52, "RPBE": -0.72}, {"member": "NH*, 8 in the cell, or 7.9 a nm²", "note": "Its own record lists doubts. ", "rev-vdW-DF2": -3.49, "r²SCAN+rVV10": -4.27, "optB88-vdW": -3.65, "RPBE": -1.51}, {"member": "F*, 12 in the cell, or 11.8 a nm²", "rev-vdW-DF2": 0.77, "r²SCAN+rVV10": -0.01, "optB88-vdW": 0.76, "RPBE": 3.53}, {"member": "H*, 12 in the cell, or 11.8 a nm²", "rev-vdW-DF2": -2.97, "r²SCAN+rVV10": -3.61, "optB88-vdW": -3.05, "RPBE": -1.3}, {"member": "Si*, 12 in the cell, or 11.8 a nm²", "note": "Its own record lists doubts. ", "rev-vdW-DF2": -6.89, "r²SCAN+rVV10": -8.17, "optB88-vdW": -6.95, "RPBE": -5.78}, {"member": "Al*, 14 in the cell, or 13.8 a nm²", "note": "Its own record lists doubts.", "rev-vdW-DF2": -7.6, "r²SCAN+rVV10": -8.43, "optB88-vdW": -7.88, "RPBE": -6.1}, {"member": "Zn*, 16 in the cell, or 15.7 a nm²", "note": "Its own record lists doubts.", "rev-vdW-DF2": -2.36, "r²SCAN+rVV10": -3.49, "optB88-vdW": -2.61, "RPBE": -0.69}, {"member": "B*, 24 in the cell, or 23.6 a nm²", "note": "Its own record lists doubts. ", "rev-vdW-DF2": -4.43, "r²SCAN+rVV10": -5.02, "optB88-vdW": -4.67, "RPBE": -3.32}], "agreement": {"margin": 0.05, "all methods but RPBE": {"on_each_member's_sign": {"agree": 10, "disagree": 0, "too_close_to_tell": 1}, "on_each_pair's_order": {"agree": 51, "disagree": 3, "too_close_to_tell": 1}}, "all methods": {"on_each_member's_sign": {"agree": 10, "disagree": 0, "too_close_to_tell": 1}, "on_each_pair's_order": {"agree": 49, "disagree": 4, "too_close_to_tell": 2}}, "r²SCAN+rVV10 against rev-vdW-DF2": {"on_each_member's_sign": {"agree": 10, "disagree": 0, "too_close_to_tell": 1}, "on_each_pair's_order": {"agree": 51, "disagree": 1, "too_close_to_tell": 3}, "mean_difference": -0.789, "mean_absolute_difference_as_percent_of_the_mean_size": 19.4, "mean_absolute_difference_in_changes_between_members_as_percent_of_their_mean_size": 9.7}, "optB88-vdW against rev-vdW-DF2": {"on_each_member's_sign": {"agree": 11, "disagree": 0}, "on_each_pair's_order": {"agree": 53, "disagree": 1, "too_close_to_tell": 1}, "mean_difference": -0.15, "mean_absolute_difference_as_percent_of_the_mean_size": 4.1, "mean_absolute_difference_in_changes_between_members_as_percent_of_their_mean_size": 6.3}, "RPBE against rev-vdW-DF2": {"on_each_member's_sign": {"agree": 11, "disagree": 0}, "on_each_pair's_order": {"agree": 51, "disagree": 2, "too_close_to_tell": 2}, "mean_difference": 1.86, "mean_absolute_difference_as_percent_of_the_mean_size": 45.6, "mean_absolute_difference_in_changes_between_members_as_percent_of_their_mean_size": 28.3}}}]}